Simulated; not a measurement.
{"formula": "Al2SiTe6", "space_group": "C2/c", "property": "orbital make-up of the electronic states", "method": {"name": "r²SCAN+rVV10, with Löwdin's projections of the states", "program": "our DFT code", "known_error": "In our tests on 61 crystals, our DFT code and VASP agreed within 0.05 eV on a centre and 1 point on a share nine times in ten, but another choice of orbitals often changes a share by 10 to 60% of itself, and typically moves a centre by 0.1 eV, or by 0.3 for an early metal's d and 0.7 for a metal's p."}, "notes": ["Our DFT code projects the states on free atoms' orbitals, made orthogonal by Löwdin's method, and our own script averages over energy, so counts and shares are approximate.", "A shell's centre is the mean energy of the middle 80% of its filled states, over all its element's atoms, and its marks are the means around their 10% and 90% points. Its count includes its share of the bonds, so a formally empty shell has one too.", "Energies are from the valence-band top, and states are counted down to −17 eV. A shell may have gaps between its marks, so its centre is a mean and needn't be a level. Weight in a distant band can pull a mark far out, and the centre too.", "The shares of the highest filled and the lowest empty state are means over any states that are degenerate with them. Those within 0.3 eV can differ, since a flatter band nearby can outweigh that state.", "The rest of the states lies in shells that aren't named, such as most elements' outer s, or in no orbital, as between the atoms.", "These states are calculated without spin–orbit coupling, which would split Te 5p.", "The remaining notes are on the crystal's structure and ground state.", "The gap in r²SCAN+rVV10 is typically 20 to 30% too narrow, by our tests."], "values": {"filled_shells": {"Al 3p": {"electrons_per_atom": 1.8, "centre_eV": null, "lower_mark_eV": null, "upper_mark_eV": -1.2}, "Si 3p": {"electrons_per_atom": 2.5, "centre_eV": null, "lower_mark_eV": null, "upper_mark_eV": -1.5}, "Te 5s": {"electrons_per_atom": 1.8, "centre_eV": -10.74, "lower_mark_eV": -12.3, "upper_mark_eV": -5.5}, "Te 5p": {"electrons_per_atom": 4.2, "centre_eV": -2.34, "lower_mark_eV": -5.2, "upper_mark_eV": -0.5}}, "shares_within_0.3_eV_of_the_valence_band_top_percent": {"Te 5p": 91, "Al 3p": 3, "Si 3p": 2, "Te 5s": 1, "the rest": 3}, "shares_within_0.3_eV_of_the_conduction_band_bottom_percent": {"Te 5p": 72, "Te 5s": 7, "Al 3p": 7, "Si 3p": 2, "the rest": 13}, "shares_of_the_highest_filled_state_percent": {"Te 5p": 95, "Te 5s": 1, "Si 3p": 1, "Al 3p": 1, "the rest": 3}, "shares_of_the_lowest_empty_state_percent": {"Te 5p": 67, "Al 3p": 12, "Te 5s": 8, "Si 3p": 4, "the rest": 8}}, "structure": {"cell": {"a": 13.654, "b": 12.999, "c": 8.544, "beta": 119.44}, "sites": [["Al", "8f", 0.2101, 0.1263, -0.0029], ["Si", "4e", 0, 0.6319, 0.25], ["Te", "8f", 0.0829, 0.0635, 0.1273], ["Te", "8f", 0.1317, 0.4663, 0.0286], ["Te", "8f", 0.144, 0.2539, 0.7176]], "relaxed_in": "r²SCAN+rVV10", "starting_structure": "a calculated one from the Alexandria database"}, "ground_state": {"method": "r²SCAN+rVV10", "program": "our DFT code", "energy_above_hull_meV_per_atom": 119, "magnetic_order": "none"}, "notes_on_the_results": {"notes": ["Part of Al 3p lies far down, among the s bands, which pull its lower mark down to −11.7 eV, and can pull its centre too, which comes out at −4.89 eV, so neither is given as a value.", "Part of Si 3p lies far down, among the s bands, which pull its lower mark down to −11.2 eV, and can pull its centre too, which comes out at −4.63 eV, so neither is given as a value."]}, "run_times": {"this_property": ["Our DFT code, r²SCAN+rVV10 single point with density of states (18 atoms, 36 k-points, 392-point k-mesh for the density of states): 66 s on 16 vCPUs (AMD EPYC)."]}}